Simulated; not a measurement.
{"formula": "C30H38O6", "space_group": "P-1", "property": "spin–orbit splittings at the band edges", "method": {"name": "r²SCAN with spin–orbit coupling", "program": "dft", "known_error": "In our tests on 11 semiconductors with no atom heavier than tellurium, r²SCAN's split-off energies were typically 5% under the measured ones (in Carrier and Wei, arXiv:cond-mat/0403409), while its gaps are usually too narrow, and its spin splittings have had only one test against measurement (Sakano et al., arXiv:1205.3005)."}, "notes": ["The bands, and so the gap, were made self-consistent with spin–orbit coupling, with no atom moved.", "The crystal has an inversion, which with time reversal keeps every level twofold, so no band's spins are split.", "Coordinates of k are in the reciprocal axes of the conventional cell.", "The remaining notes are on the crystal's structure and ground state.", "In a crystal of molecules, the gap in r²SCAN+rVV10 was typically 35 to 45% narrower than by G₀W₀ in our tests."], "values": {"r²SCAN_gap_without_the_coupling_eV": 2.01, "r²SCAN_gap_with_the_coupling_eV": 2.01, "valence_top_at": "zone-boundary point k = (0, 0.5, 0)", "conduction_bottom_at": "Γ", "valence_spin_splitting_meV": 0, "valence_spin_splitting_coefficient_α_eV_Å": 0, "conduction_spin_splitting_meV": 0, "conduction_spin_splitting_coefficient_α_eV_Å": 0}, "structure": {"cell": {"a": 7.806, "b": 8.133, "c": 10.936, "alpha": 92.77, "beta": 112.13, "gamma": 94.59}, "sites": [["C", "2i", 0.0612, 0.0699, 0.4939], ["C", "2i", 0.0872, 0.2194, 0.5653], ["C", "2i", 0.1446, 0.5567, 0.7023], ["C", "2i", 0.1775, 0.7125, 0.7688], ["C", "2i", 0.2046, 0.3523, 0.5468], ["C", "2i", 0.2238, 0.5352, 0.1789], ["C", "2i", 0.2342, 0.5165, 0.6174], ["C", "2i", 0.2359, 0.2823, 0.037], ["C", "2i", 0.2535, 0.0362, 0.8951], ["C", "2i", 0.3032, 0.832, 0.7507], ["C", "2i", 0.295, 0.7164, 0.2253], ["C", "2i", 0.3084, 0.4625, 0.0864], ["C", "2i", 0.3229, 0.2149, 0.9442], ["C", "2i", 0.3573, 0.6389, 0.5986], ["C", "2i", 0.3919, 0.7941, 0.6642], ["H", "2i", 0.0147, 0.2331, 0.6311], ["H", "2i", 0.0447, 0.4669, 0.7161], ["H", "2i", 0.0719, 0.5224, 0.127], ["H", "2i", 0.0839, 0.2708, 0.9857], ["H", "2i", 0.1039, 0.7403, 0.8324], ["H", "2i", 0.103, 0.0206, 0.8377], ["H", "2i", 0.2188, 0.1555, 0.4167], ["H", "2i", 0.2358, 0.7672, 0.2932], ["H", "2i", 0.2532, 0.4623, 0.2649], ["H", "2i", 0.2654, 0.2074, 0.122], ["H", "2i", 0.2618, 0.7931, 0.1414], ["H", "2i", 0.2854, 0.9579, 0.9782], ["H", "2i", 0.2812, 0.5365, 0.001], ["H", "2i", 0.2936, 0.2889, 0.859], ["H", "2i", 0.427, 0.6098, 0.5327], ["H", "2i", 0.4462, 0.7319, 0.2768], ["H", "2i", 0.46, 0.4723, 0.1375], ["H", "2i", 0.4743, 0.2265, 0.9952], ["H", "2i", 0.486, 0.8899, 0.65], ["O", "2i", 0.1424, 0.0423, 0.4098], ["O", "2i", 0.2855, 0.3277, 0.4677], ["O", "2i", 0.3474, 0.9861, 0.8113]], "relaxed_in": "r²SCAN+rVV10", "starting_structure": "a measured one from the Crystallography Open Database"}, "ground_state": {"method": "r²SCAN+rVV10", "program": "dft", "energy_above_hull_meV_per_atom": 146, "magnetic_order": "none"}, "notes_on_the_results": {"notes": ["Without the coupling, neither edge is a threefold level that lies clear of the other bands, so no split-off energy is given.", "The remaining notes are on the crystal's structure and ground state.", "Its volume ends 6% smaller than in the measured structure from which it began. The calculation leaves out thermal and zero-point expansion."]}, "run_times": {"this_property": ["r²SCAN single point, 2 runs (74 atoms): 5 s (18 k-points) and 13 s (72 k-points) on 16 vCPUs (AMD EPYC).", "r²SCAN single point with band energies, 2 runs (74 atoms, 18 k-points): 12 s (bands at 51 k-points) and 14 s (bands at 73 k-points) on 16 vCPUs (AMD EPYC).", "r²SCAN+SOC single point with band energies (74 atoms, 18 k-points, with a search for the band edges over many further k-points): 44 s on 16 vCPUs (Intel Xeon).", "Together these used 23 vCPU-minutes."]}}